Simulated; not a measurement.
{"formula": "NaInGe2O6", "space_group": "C2/c", "property": "relaxed structure and formation energy", "method": {"name": "r²SCAN", "program": "dft", "known_error": "On oxides and halides in our tests, it missed measured formation enthalpies by 0.07 eV per atom and volumes by 1% on average. Its competing phases and elements may have used one too. Put on one zero, their energies agreed within 0.13 meV per atom in nine of ten, but about one magnetic run in fifty ended in another state."}, "notes": ["A learned potential took the relaxation's first steps, and DFT finished it. No distortion of lower symmetry was looked for, except any that an order of spins or orbitals brings, so the crystal may be unstable against one.", "The hull is built from a list of measured and predicted phases of these elements, in the same method. Most of those were relaxed by a learned potential and then loosely by DFT, which in a few left the potential's cell as it was.", "A label such as O1 counts that element's sites, in the structure's order.", "The formation energy is relative to bcc Na, tetragonal In, diamond Ge and O₂ molecules.", "Our list of phases has no other structure of this formula, so none was compared.", "The gap in r²SCAN is typically 20 to 30% too narrow, by our tests."], "structure": {"cell": {"a": 10.258, "b": 9.156, "c": 5.605, "beta": 107.2}, "sites": [["Na", "4e", 0, 0.1956, 0.25], ["In", "4e", 0, 0.6006, 0.25], ["Ge", "8f", 0.2089, 0.091, 0.7539], ["O", "8f", 0.1124, 0.4169, 0.1435], ["O", "8f", 0.1403, 0.0206, 0.9856], ["O", "8f", 0.1426, 0.2613, 0.6645]], "relaxed_in": "r²SCAN", "before_relaxation": {"source": "a measured one from the Crystallography Open Database", "space_group": "C2/c", "cell": {"a": 10.221, "b": 9.181, "c": 5.593, "beta": 107.13}, "sites": [["Na", "4e", 0, 0.1959, 0.25], ["In", "4e", 0, 0.6005, 0.25], ["Ge", "8f", 0.2089, 0.0908, 0.7557], ["O", "8f", 0.1122, 0.4184, 0.142], ["O", "8f", 0.1409, 0.0184, 0.9862], ["O", "8f", 0.1433, 0.2612, 0.6705]]}}, "values": {"formation_energy_eV_per_atom": -1.911, "energy_above_hull_meV_per_atom": 0, "cohesive_energy_eV_per_atom": 4.74, "band_gap_eV": 3.28, "gap_is_direct": false, "least_direct_gap_eV": 3.45, "density_g_per_cm3": 5.01, "volume_Å3_per_atom": 12.57, "magnetic_order": "none", "dimensions_of_bonding": 3, "is_polar": false, "nearest_neighbours_Å": {"Ge–O": 1.72, "In–O": 2.09, "Na–O": 2.43}, "neighbours": {"Na": "8 O at 2.43 to 2.85 Å", "In": "6 O (2 at 2.09, 2 at 2.17 and 2 at 2.22 Å) [InO₆ octahedron, angles 80 to 106°]", "Ge": "4 O at 1.72 to 1.78 Å [GeO₄ tetrahedron, angles 105 to 115°]", "O1": "1 Ge at 1.75 Å, 2 In at 2.17 and 2.22 Å and 1 Na at 2.49 Å", "O2": "2 Ge at 1.77 and 1.78 Å (133° apart) and 2 Na at 2.57 and 2.85 Å", "O3": "1 Ge at 1.72 Å, 1 In at 2.09 Å (Ge–O–In 137°) and 1 Na at 2.43 Å"}, "shortest_distances_of_other_pairs_Å": {"Na–Ge": 3.15, "Ge–Ge": 3.26, "In–In": 3.35, "Na–In": 3.37, "In–Ge": 3.43}, "lowest_mixture_of_other_formulas": [{"formula": "NaInGeO4", "space_group": "Pnma", "share_of_atoms": 0.389, "formation_energy_eV_per_atom": -1.925, "structure_is_by_analogy": true}, {"formula": "Na4Ge9O20", "space_group": "I4_1/a", "share_of_atoms": 0.367, "formation_energy_eV_per_atom": -1.894, "structure_is_from": "the Materials Project"}, {"formula": "In2Ge2O7", "space_group": "Fd-3m", "share_of_atoms": 0.244, "formation_energy_eV_per_atom": -1.841, "structure_is_from": "the Materials Project"}], "energy_above_that_mixture_meV_per_atom": -18}, "measured": ["Measured at an unlisted temperature: a = 10.221 Å, b = 9.181 Å, c = 5.593 Å and β = 107.13° (Redhammer and Tippelt, Acta Crystallographica C, 2014; COD 2019641). The relaxed volume is 0.3% larger. In the measured cell, the relaxed fractional coordinates put every atom within 0.04 Å of its measured place.", "Measured: volume 12.54 Å³/atom (293 K, diffraction)."], "notes_on_the_results": {"notes": ["Through its 8 O, Na shares edges with 2 Na, 3 In and 4 Ge, and corners with 4 Ge. Through its 6 O, In shares edges with 3 Na and 2 In, and corners with 6 Ge. Through its 4 O, Ge shares edges with 2 Na, and corners with 2 Na, 3 In and 2 Ge (Ge–O–Ge 133°).", "The In₂Ge₂O₇ in the mixture lies 4 meV per atom below a measured form, which is in space group C2/m (COD 8100988).", "The relaxed crystal is itself among the listed phases, one from the Materials Project, and the Materials Project or the COD lists a sample in its space group.", "No moments survive from a start with parallel spins.", "The band gap is indirect, from the zone-boundary point k = (1, 0, 0) to Γ. The least direct gap lies at Γ. Here k is in the reciprocal axes of the conventional cell."]}, "run_times": {"relaxation_and_ground_state": ["r²SCAN single point (20 atoms, 36 k-points, spin-polarised): 19 s on 4 vCPUs (AMD EPYC).", "r²SCAN single point (20 atoms, 168 k-points): 9 s on 16 vCPUs (AMD EPYC).", "r²SCAN relaxation (20 atoms, 36 k-points, 5 steps): 10 s on 16 vCPUs (AMD EPYC).", "r²SCAN single point with band energies (20 atoms, 36 k-points, bands at 87 k-points): 13 s on 16 vCPUs (AMD EPYC).", "r²SCAN single point with band energies (20 atoms, 36 k-points, bands at 11 k-points): 13 s on 4 vCPUs (AMD EPYC).", "Together these used 11 vCPU-minutes."]}}